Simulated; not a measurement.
{"formula": "YTa3O9", "space_group": "Pnma", "property": "Bader charges", "method": {"name": "r²SCAN, with Bader's analysis of the density", "program": "our DFT code", "known_error": "In our tests on over 100 crystals, our DFT code's and VASP's mean charges of an element differed by 0.01 e in the median, and by about 0.3 e at most, in perchlorates, where our DFT code's match a calculation with all the electrons."}, "notes": ["Sites are numbered by element in the order of the structure's list, and are given only where an element's atoms differ by 0.05 e or more.", "A Bader charge is not an oxidation state: in a salt it's usually smaller, and in an alloy it also counts how the atoms share the space.", "Our own script averages the atoms' charges, and gives any maximum of the density on a bond between two like atoms of a non-metal or metalloid to those atoms.", "The values leave out spin–orbit coupling.", "The remaining notes are on the crystal's structure and ground state.", "In a wide-gap oxide of Ti, V, Nb, Ta, Mo or W, the gap in r²SCAN is typically 0 to 15% below the measured edge of absorption, by our tests."], "caution": "The crystal's structure or ground state is in some doubt; see the notes after the results.", "structure": {"cell": {"a": 6.412, "b": 7.572, "c": 12.471}, "sites": [["Y", "4c", 0.0576, 0.25, 0.4671], ["Ta", "4a", 0, 0, 0], ["Ta", "8d", 0.1999, 0.0025, 0.7125], ["O", "4c", 0.1567, 0.25, 0.6678], ["O", "4c", 0.3009, 0.25, 0.1923], ["O", "4c", 0.4267, 0.25, 0.4719], ["O", "8d", 0.0115, 0.0465, 0.8427], ["O", "8d", 0.1088, 0.0375, 0.3316], ["O", "8d", 0.2043, 0.5311, 0.536]], "relaxed_in": "r²SCAN", "starting_structure": "a calculated one from the Alexandria database"}, "values": {"mean_charges_e": {"Y": 2.32, "Ta": 3.05, "O": -1.27}, "charges_of_unlike_sites_e": {"O1": -1.28, "O2": -1.23, "O3": -1.29, "O4": -1.26, "O5": -1.25, "O6": -1.31}, "mean_basin_volumes_Å3": {"Y": 12.3, "Ta": 8.9, "O": 12.5}}, "ground_state": {"method": "r²SCAN", "program": "our DFT code", "energy_above_hull_meV_per_atom": 13, "magnetic_order": "none"}, "notes_on_the_results": {"notes": ["The remaining notes are on the crystal's structure and ground state.", "Another structure of this formula, one from the Materials Project in space group P2_1/m, lies 12 meV per atom below the crystal."]}, "run_times": {"this_property": ["Our DFT code, r²SCAN single point with Bader charges (52 atoms, 90 k-points): 39 s on 16 vCPUs (AMD EPYC)."]}}